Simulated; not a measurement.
{"formula": "AcCoNbO6", "space_group": "C2", "property": "effective masses", "method": {"name": "r²SCAN+U without spin–orbit coupling or phonons, as the bare bands' conductivity masses, averaged over each edge's carriers at 300 K", "program": "The DFT code and BoltzTraP2 26.3.1"}, "notes": ["A carrier's mass is the harmonic mean over directions.", "The distance to the next band is the least at one k-point, among the states within 0.1 eV of the edge.", "Spin–orbit coupling on its heavy atoms can change the masses markedly.", "The moments are held in their order, which a real crystal may have lost at 300 K. Another order, even of nearly the same energy, can halve or double a heavy mass.", "Values are capped at 50 mₑ. A heavier mass is only rough, and the interpolation's noise can make it far too light.", "These masses can depend strongly on the U, and with the same U two codes differed by a quarter in one of our tests. Real carriers in such a crystal may hop as small polarons, which are left out.", "The remaining notes are on the crystal's structure and ground state.", "The crystal's structure is within 0.1 Å of space group P312.", "In our tests on oxides, the gap in r²SCAN with a U missed measured ones by 0.5 eV on average, and was about as often too wide as too narrow.", "r²SCAN+U can choose the wrong magnetic order, or give one to a crystal that really has none.", "With a U, an order of the d orbitals can distort a crystal far more than it really does."], "caution": "Some of these results are doubtful; see the notes after them.", "values": {"electron_mass_mₑ": 24, "electron_masses_by_direction_mₑ": {"at 4° from the normal to the bc plane": 16, "along b": 19, "at 4° from c": "over 50"}, "electron_density_of_states_mass_mₑ": 14, "effective_density_of_conduction_states_at_300_K_per_cm3": 1.4e+21, "distance_to_the_next_conduction_band_of_its_spin_eV": 0.1, "hole_mass_mₑ": 4.0, "hole_masses_by_direction_mₑ": {"at 17° from c": 3.0, "along b": 4.2, "at 17° from the normal to the bc plane": 5.6}, "hole_density_of_states_mass_mₑ": 4.2, "effective_density_of_valence_states_at_300_K_per_cm3": 2.2e+20, "distance_to_the_next_valence_band_of_its_spin_eV": 0.08}, "structure": {"cell": {"a": 5.142, "b": 8.839, "c": 5.365, "beta": 90.59}, "sites": [["Co", "2a", 0, 0, 0], ["Ac", "2b", 0, 0.3314, 0.5], ["Nb", "2a", 0, 0.6632, 0], ["O", "4c", 0.116, 0.8387, 0.2022], ["O", "4c", 0.1802, 0.1353, 0.202], ["O", "4c", 0.2017, 0.5204, 0.2063]], "relaxed_in": "r²SCAN+U (U = 2.3 eV on Co)", "starting_structure": "a calculated one from the Alexandria database"}, "ground_state": {"method": "r²SCAN+U", "program": "dft", "energy_above_hull_meV_per_atom": 99, "magnetic_order": "antiferromagnetic"}, "notes_on_the_results": {"notes": ["Electrons: 16.2 mₑ at 4° from the normal to the bc plane, 19.1 along b and 77 at 4° from c, with a harmonic mean of 23.6. Their density-of-states mass, with all bands and valleys, is 14.5 mₑ. At the edge's own wavevector, the next band of its spin lies 0.23 eV higher. Among the states within 0.1 eV of the edge, that vertical distance falls to about 0.10 eV.", "The magnetic cell is twice as large as the crystal's primitive cell. That folds the bands, so the next band can be the same one, brought from another wavevector.", "The remaining notes are on the crystal's structure and ground state.", "The crystal's relaxation began in space group P312 with 9 atoms in the primitive cell, and didn't keep that symmetry."], "on_the_method": {"known_error": "We have no test on magnets or on bands as narrow as its electrons' and holes', whose masses depend strongly on the functional and the U, and whose real carriers often hop as small polarons."}}, "run_times": {"this_property": ["r²SCAN+U single point with band energies, 5 runs (18 atoms, 180 k-points, spin-polarised): from 2.6 min (bands at 78 k-points) to 5.4 min (bands at 320 k-points) on 16 vCPUs (Intel Xeon), summing to 19 min.", "BoltzTraP2, band interpolation and Boltzmann transport (18 atoms, 18 bands, 416 irreducible k-points): 11 s on 4 vCPUs (Intel Xeon).", "Together these used 5.0 vCPU-hours."]}}